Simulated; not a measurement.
{"formula": "Cs3AgMg2Br9", "space_group": "P-3m1", "property": "magnetic ground state among collinear orders", "method": {"name": "r²SCAN+rVV10", "program": "dft", "known_error": "On oxides and halides that come out as metals without a U in our tests, it told rightly whether a magnet has a net moment or is an antiferromagnet in 25 of 44, and gave moments to 32 of 38 that have no magnetic order. Its competing phases and elements may have used any of our builds. Put on one zero, their energies agreed within 0.13 meV per atom in nine of ten, but about one magnetic run in fifty ended in another state."}, "notes": ["The moments are spins alone, and a site's is that within a sphere whose radius is about 0.4 of its atom's shortest bond.", "A label such as Br2 counts that element's sites, in the structure's order.", "Without a U, r²SCAN+rVV10 can turn an insulating oxide or halide with moments into a metal.", "r²SCAN+rVV10 can give a metal moments that are too large, or that the real one lacks, and can choose the wrong order."], "caution": "Some of these results are doubtful; see the notes after them.", "structure": {"cell": {"a": 7.578, "c": 9.361}, "sites": [["Cs", "1a", 0, 0, 0], ["Cs", "2d", "1/3", "2/3", 0.3359], ["Ag", "1b", 0, 0, 0.5], ["Mg", "2d", "1/3", "2/3", 0.8391], ["Br", "3e", 0.5, 0, 0], ["Br", "6i", 0.1703, 0.8297, 0.668]], "relaxed_in": "r²SCAN+rVV10", "starting_structure": "a calculated one from the Alexandria database"}, "values": {"magnetic_order": "ferromagnetic", "kind_of_order_is_decided_in_this_method": false, "net_moment_μB_per_formula_unit": 1.0, "magnetisation_T": 0.025, "site_moments_μB": {"Ag": 0.27, "Br2": 0.09}, "spin_polarisation_at_fermi_level_percent": -59, "whole_band_gap_of_the_insulating_spin_eV": 3.29, "list_of_orders": [{"order": "parallel spins", "energy_meV_per_magnetic_atom": 0}, {"order": "spins opposed in all of the Ag–Ag pairs at 9.36 Å", "energy_meV_per_magnetic_atom": 0.8}, {"order": "no moments", "energy_meV_per_magnetic_atom": 27}]}, "ground_state": {"method": "r²SCAN+rVV10", "program": "dft", "energy_above_hull_meV_per_atom": 60}, "notes_on_the_results": {"notes": ["By their coarse meshes of k-points, the list's energies can be several meV off.", "The polarisation is averaged over about 0.1 eV, and is negative since it favours the minority spin.", "The magnetic order is undecided, since the lowest states are too close to rank with confidence. One of them has opposed spins and no net moment, and the values are for another. The spins lie 7.6 Å or more apart and hardly couple, so they would be paramagnetic at all but the lowest temperatures.", "This is the lowest state found from seven collinear starts. The list's distances and energies, per Ag, are from rougher runs with fewer k-points, on the structure relaxed from parallel spins. With the full k-points, and relaxed only where that promised a gain, the best other state lies 0.7 meV per Ag higher.", "The Ag ions lie on a symmetry axis and, by a rough count from the net moment, may have their d level partly filled. Uniform strains that split it led to no clearly lower state, but no run started from a Jahn–Teller distortion that alternates from ion to ion. So r²SCAN+rVV10 could have missed a gap that needs such a distortion, or an order of the orbitals or charges.", "The ground state's Fermi level lies about 0.2 eV below a gap of about 3.0 eV, with 1 hole between them for every 15 atoms. It is a half-metal, with its gap in the majority spin. The polarisation's average reaches an edge of that gap, so the polarisation isn't a half-metal's 100% in the other spin, and the crystal may only be near one."]}}